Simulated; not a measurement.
{"formula": "Mg4PdPt2Ag", "space_group": "R-3m", "property": "surface energy and work function", "of": {"face": "(1 0 -1 1)", "terminations": ["Mg, with Pt at 0.47 Å, Mg at 0.96 Å and Pd at 1.43 Å beneath it as cut", "Ag, with Mg at 0.49 Å beneath it as cut"]}, "method": {"name": "r²SCAN on a slab", "program": "dft", "known_error": "In our r²SCAN tests, work functions were 0.2 eV too low on average and up to 0.7 (37 faces of 16 crystals), and five elements' mean surface energies within 21% of measurement; compounds' are untested."}, "notes": ["The surface stress is rough: in our test on one face of a metal, it went from 0.8 to 1.9 N/m with the mesh and the thickness.", "The cut breaks 17.9 Mg–Pt (2.73 to 2.78 Å), 14.9 Mg–Mg (3.12 to 3.24 Å), 11.9 Mg–Ag (2.77 to 2.80 Å), 8.9 Pt–Ag (3.17 Å), 6.0 Mg–Pd (2.74 Å) and 6.0 Pd–Pt (3.19 Å) bonds per nm², for the two new faces together.", "The slab's two sides differ, so its energy and stress are their means, and any pair of numbers is in the order of the terminations.", "The slab is bare and stoichiometric. A learned potential (PET-OMat) chose its cut and starting positions, from which r²SCAN relaxed it, with its middle held. A reconstruction may have been missed, and no other thickness was tried.", "The values leave out spin–orbit coupling."], "values": {"mean_surface_energy_J_per_m2": 1.37, "work_function_eV": [3.6, 3.79], "mean_tensile_surface_stress_averaged_over_directions_N_per_m": 1.4, "outer_atoms_move_out_from_slab_middle_A": [{"Mg": -0.14}, {"Ag": 0.07}]}, "structure": {"cell": {"a": 4.497, "c": 22.033}, "sites": [["Mg", "6c", 0, 0, 0.1227], ["Mg", "6c", 0, 0, 0.3727], ["Pd", "3a", 0, 0, 0], ["Pt", "6c", 0, 0, 0.2492], ["Ag", "3b", 0, 0, 0.5]], "relaxed_in": "r²SCAN", "starting_structure": "a calculated one from the Alexandria database", "slab": {"atoms": 24, "thickness_A": 11.5, "surface_cell": {"a": 4.5, "b": 7.79, "gamma": 106.8}}}, "ground_state": {"method": "r²SCAN", "program": "dft", "energy_above_hull_meV_per_atom": 7, "magnetic_order": "none"}, "notes_on_the_results": {"notes": ["Another cut of this face gives 1.35 J/m²."]}, "run_times": {"this_property": ["The learned potential PET-OMat, first guess at the structure, which DFT may not use (8 atoms): 10 s on 4 vCPUs (AMD EPYC).", "The learned potential PET-OMat, screening and relaxations of candidate slabs, 3 runs (at most 112 atoms): from 51 s (1 face) to 2.1 min (15 faces) on 16 vCPUs, summing to 3.9 min.", "r²SCAN relaxation in a fixed cell, 6 runs (cell with vacuum): from 16 s (16 atoms, 81 k-points, 3 steps) to 3.2 min (48 atoms, 25 k-points, 4 steps) on 16 vCPUs, summing to 8.0 min.", "r²SCAN single point, 10 runs: from 32 s (32 atoms, 91 k-points, cell with vacuum) to 4.5 min (48 atoms, 49 k-points, cell with vacuum) on 16 vCPUs, summing to 15 min.", "r²SCAN single point, 2 runs (8 atoms): 69 s (1,521 k-points) and 2.2 min (1,547 k-points) on 4 vCPUs (Intel Xeon).", "Together these used 7.5 vCPU-hours.", "These runs were for 6 cuts of its faces together."]}}